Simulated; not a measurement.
{"formula": "Zr2FeSi2", "space_group": "Immm", "property": "magnetic ordering temperature, exchange couplings and magnons", "method": {"name": "r²SCAN linear response, with a classical Monte Carlo", "program": "The DFT code and UppASD 6.0.2"}, "notes": ["The spins are turned slightly, with all the electrons free to relax, and the energy is mapped on E = −Σ J e·e over pairs of unit vectors, so a positive J favours parallel spins.", "The model leaves out anisotropy, which can hold a collinear order against a small gain.", "The Curie–Weiss temperature is much rougher than an ordering temperature, and can have the wrong sign where couplings compete.", "A coupling's neighbours are the number of such pairs that an atom of its first site has, on average.", "The remaining notes are on the crystal's structure and ground state.", "r²SCAN puts the magnetic metals Cr, Fe and Co too low in energy beside many of their compounds, so one that has been made can seem unstable, most of all where that element is among its competing phases.", "r²SCAN can give a metal moments that are too large, or that the real one lacks, and can choose the wrong order."], "caution": "Some of these results are doubtful; see the notes after them.", "values": {"neel_temperature_K": null, "mean_field_temperature_K": null, "curie_weiss_temperature_K": -50, "model_keeps_the_order": false, "magnon_bandwidth_meV": null, "mean_spins_with_what_they_induce_μB": {"Fe": 2.17}, "chief_couplings": [{"pair": "Fe–Fe", "distance_Å": 3.79, "neighbours": 2, "spins": "opposed", "J_meV": -29.8}, {"pair": "Fe–Fe", "distance_Å": 5.21, "neighbours": 4, "spins": "opposed", "J_meV": 9.5}, {"pair": "Fe–Fe", "distance_Å": 5.21, "neighbours": 4, "spins": "parallel", "J_meV": 4.7}, {"pair": "Fe–Fe", "distance_Å": 5.27, "neighbours": 2, "spins": "opposed", "J_meV": -5.2}, {"pair": "Fe–Fe", "distance_Å": 6.49, "neighbours": 2, "spins": "parallel", "J_meV": 13.7}, {"pair": "Fe–Fe", "distance_Å": 6.49, "neighbours": 2, "spins": "parallel", "J_meV": 7.1}, {"pair": "Fe–Fe", "distance_Å": 7.47, "neighbours": 8, "spins": "half opposed", "J_meV": -4.1}, {"pair": "Fe–Fe", "distance_Å": 10.42, "neighbours": 4, "spins": "parallel", "J_meV": -1.9}, {"pair": "Fe–Fe", "distance_Å": 10.42, "neighbours": 4, "spins": "parallel", "J_meV": -1.2}]}, "structure": {"cell": {"a": 3.787, "b": 5.274, "c": 8.156}, "sites": [["Zr", "4i", 0, 0, 0.294], ["Fe", "2b", 0, 0.5, 0.5], ["Si", "4g", 0, 0.2676, 0]], "relaxed_in": "r²SCAN", "starting_structure": "a calculated one from the Alexandria database"}, "ground_state": {"method": "r²SCAN", "program": "dft", "energy_above_hull_meV_per_atom": 29, "magnetic_order": "antiferromagnetic"}, "notes_on_the_results": {"notes": ["In this calculation it is a metal.", "All of one atom's couplings add up to: Fe +87.9 meV. In such a sum each counts as positive where it favours this order. The model fades them out between 12 and 24 Å, and each sum is of the faded ones, though the chief couplings are given whole. Pairs that the crystal's symmetry relates have different couplings in this order, which no Heisenberg model on a rigid lattice would give. The couplings are therefore averaged, and then add up to: Fe +92.4 meV. In the model, parallel spins lie 53 meV per spin above this order, with the structure held.", "Cooled in UppASD, the model ends in another collinear order, 12 meV per spin below this order. That gain is 20.3% of the cooled state's energy. In that state the Fe–Fe pairs at 5.21 Å that are opposed in this order have a mean cosine of 0.00, and the Fe–Fe pairs at 5.21 Å that are parallel in this order have a mean cosine of 0.00. That is for the averaged couplings. With those that were calculated, a small turn lowers this order's energy markedly, so a canted state or another order may lie lower.", "In a classical Monte Carlo (UppASD) the cooled state orders at 308 K, against 449 K in mean field. Since that state isn't the collinear order that was calculated, neither of its temperatures is given as a value. Couplings from small turns may not hold so far from the calculated order, so they suggest only that turning some spins would lower it.", "The response is on a k-mesh of 700 points, with a smearing of 0.1 eV.", "A metal's distant couplings converge slowly. In our test on 142 metals of up to 16 atoms, by the force theorem, a k-mesh 1.5 times as fine, with the couplings faded out by 36 Å, changed the mean-field temperature by a median 1%. It changed those stiffnesses and magnon speeds that we would give as values by a median 3%, and one in ten by over 14%, and it reversed the order's stability against small turns in 9 of the metals.", "The remaining notes are on the crystal's structure and ground state.", "Another structure of this formula, one built by analogy with a form of Zr₂CoSi₂, in space group C2/m, lies 16 meV per atom below the crystal."]}, "run_times": {"this_property": ["r²SCAN single point (10 atoms, 100 k-points, spin-polarised, light settings): 26 s on 4 vCPUs (Intel Xeon).", "r²SCAN single point with exchange couplings (10 atoms, 700 k-points, spin-polarised): 11 min on 16 vCPUs (Intel Xeon).", "UppASD, classical Heisenberg Monte Carlo temperature scan with the model's ground state (2 spins and 704 couplings per cell, supercells of some thousands of spins): 6.5 min on 2 vCPUs (AMD EPYC).", "Together these used 3.2 vCPU-hours."]}}